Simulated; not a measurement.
{"formula": "TmTe", "space_group": "Fm-3m", "property": "relaxed structure and ground state", "method": {"name": "HSEsol", "program": "dft", "in_general": "The crystal is relaxed with density functional theory in a plane-wave PAW code, using HSEsol, a hybrid of PBEsol with a quarter of exact exchange at short range, with spin. DFT starts from a learned potential's guess (PET-MAD or PET-OMat) where that lies near the starting structure, and from the starting structure too where the guess goes far. A few collinear magnetic orders are tried wherever a moment survives, and the relaxation keeps the starting symmetry unless such an order lowers it. All this is at 0 K, for perfectly ordered crystals, without zero-point energy, spin–orbit coupling, a Hubbard U or long-range dispersion forces. Here r²SCAN relaxes each crystal first and searches its magnetic orders. HSEsol then relaxes it again on a coarser k-mesh, and its energy is corrected to the usual mesh by the change that r²SCAN shows between the two. In HSE06, where we tested it, that leaves an error of about 2 meV per atom in an insulator, and up to 20 in a metal. Where both functionals give a crystal no moments and a gap of over 0.15 eV, and r²SCAN shows that the coarser mesh displaces its structure, that is corrected in the same way.", "caveats": ["The formation energy may be measured from another state of elemental Tm than the real one, which is trivalent (Temmerman et al., arXiv:cond-mat/0610263). With 4f in the valence, our tests mostly made that metal partly or wholly divalent.", "Spin–orbit coupling, which is left out, may narrow or close this gap. In our tests on 257 tellurides, pooled over methods from PBE and r²SCAN to hybrids and G₀W₀, it took 0.2 eV off the gap in the median, and up to 0.6.", "HSEsol keeps HSE06's screening length, which HSE06's authors chose partly by its agreement with 13 solids' measured band gaps, and this crystal may have been among them.", "Its ground states have the 4f electrons of Tm in the valence, without multiplets, so a moment is a spin moment alone. The real Tm²⁺ ion also has a larger orbital moment."]}, "notes": ["The formation energy may be measured from another state of elemental Tm than the real one, which is trivalent (Temmerman et al., arXiv:cond-mat/0610263). With 4f in the valence, our tests mostly made that metal partly or wholly divalent."], "caution": "Some of these results are doubtful; see the notes after them.", "values": {"volume_Å3_per_atom": 31.63, "density_g_per_cm3": 7.78, "formation_energy_eV_per_atom": -1.835, "band_gap_eV": 0.58, "least_direct_gap_eV": 0.58, "magnetic_order": "antiferromagnetic", "net_spin_moment_μB_per_formula_unit": 0.0, "largest_atomic_spin_moment_μB": 1.02}, "structure": {"cell": {"a": 6.325}, "sites": [["Tm", "4a", 0, 0, 0], ["Te", "4b", 0.5, 0.5, 0.5]], "relaxed_in": "HSEsol", "starting_structure": "a measured one from the Crystallography Open Database", "before_relaxation": {"space_group": "Fm-3m", "cell": {"a": 6.338}, "sites": [["Tm", "4a", 0, 0, 0], ["Te", "4b", 0.5, 0.5, 0.5]]}}, "measured": ["Measured at an unlisted temperature: a = 6.338 Å (Abdusalyamova et al., Journal of Alloys and Compounds 205, 107, 1994; COD 1539394). The relaxed volume is 0.6% smaller."], "notes_on_the_results": {"notes": ["Relaxed TmTe: space group Fm-3m, 2 atoms in the primitive cell, 31.63 Å³ per atom, 7.78 g/cm³", "Neighbours: Tm has 6 Te at 3.16 Å [TmTe₆ octahedron]. Te has 6 Tm at 3.16 Å.", "DFT ends in this structure both from the starting structure and from a learned potential's guess.", "Formation energy: −1.835 eV per atom, from hcp Tm (space group P6_3/mmc, ferromagnetic in the lowest state that our search found in HSEsol) and trigonal Te (space group P3_121).", "Tm's 4f electrons are in the valence, without spin–orbit coupling or multiplets, so its moment is a spin moment alone. The real Tm²⁺ ion also has a larger orbital moment.", "Magnetism: antiferromagnetic, with no net moment. Spins are opposed in half of the Tm–Tm pairs at 4.47 Å and in 2/3 at 6.33 Å. The spins form (110) layers 2.2 Å apart, two up and two down. The pairs that Te bridges at over 140° are Tm–Te–Tm at 6.33 Å (180°), 2/3 opposed. The moments within atomic spheres, whose radii are about 0.4 of each atom's shortest bond and so grow with it, are Tm ±1.02 μB. r²SCAN searched the magnetic orders from 14 collinear starts, and its best with opposed spins was then relaxed in HSEsol, as were parallel spins. In HSEsol it lies 0.2 meV per Tm below them, which is too little to rank them. r²SCAN ranked the orders without a gap, which changes the couplings, so an order that wasn't tried in HSEsol may lie lower. In r²SCAN itself, the best order with opposed spins lies 4.8 meV per Tm below parallel spins.", "HSEsol began from r²SCAN's result, and ran on a coarser k-mesh. r²SCAN makes this crystal a metal, unlike HSEsol, so it can't correct the energy for that mesh, which may leave it off by a few meV per atom.", "r²SCAN had relaxed the crystal to 30.60 Å³ per atom.", "Band gap (HSEsol): 0.58 eV, direct. That is in the zone of the magnetic cell, which is 4 times as large as the crystal's primitive cell and folds its bands. Spin–orbit coupling, which is left out, may narrow or close this gap. In our tests on 257 tellurides, pooled over methods from PBE and r²SCAN to hybrids and G₀W₀, it took 0.2 eV off the gap in the median, and up to 0.6. On this structure r²SCAN has no gap."]}, "run_times": {"this_calculation": ["The learned potential PET-OMat, first guess at the structure, which DFT may not use (2 atoms): 6 s on 4 vCPUs (AMD EPYC).", "r²SCAN single point, 20 runs: from 4 s (2 atoms, 6×6×6 k-mesh, spin-polarised, light settings) to 5.8 min (4 atoms, 512 k-points, spin-polarised, light settings) on 4 vCPUs, summing to 16 min.", "r²SCAN single point, 2 runs (8 atoms, spin-polarised): 60 s (336 k-points) and 3.3 min (864 k-points) on 16 vCPUs (Intel Xeon).", "r²SCAN relaxation, 4 runs (2 atoms, spin-polarised): from 25 s (8×8×8 k-mesh, 4 steps) to 2.7 min (12×12×12 k-mesh, 7 steps) on 4 vCPUs (Intel Xeon), summing to 5.2 min.", "r²SCAN relaxation (4 atoms, 1,728 k-points, spin-polarised, 4 steps): 2.6 min on 16 vCPUs (Intel Xeon).", "r²SCAN+U single point, 11 runs: from 5 s (2 atoms, 5×5×5 k-mesh, spin-polarised) to 1.9 min (8 atoms, 256 k-points, spin-polarised, light settings) on 4 vCPUs (Intel Xeon), summing to 4.8 min.", "r²SCAN+U single point (4 atoms, 1,728 k-points, spin-polarised): 46 s on 16 vCPUs (Intel Xeon).", "r²SCAN+U search for the lowest filling of the orbitals, 2 runs (spin-polarised, light settings): 21 s (4 atoms, 25 k-points) and 46 s (2 atoms, 4×4×4 k-mesh) on 4 vCPUs (Intel Xeon).", "HSEsol single point, with its SCF unconverged, 2 runs (8 atoms, 128 k-points, spin-polarised): 2.8 to 5.6 min each on 32 vCPUs (Intel Xeon).", "PBEsol+U single point, 8 runs (spin-polarised): from 4 s (2 atoms, 4×4×4 k-mesh) to 18 s (8 atoms, 18 k-points) on 4 vCPUs, summing to 67 s.", "PBEsol+U search for the lowest filling of the orbitals, 3 runs (spin-polarised, light settings): from 5 s (2 atoms, 4×4×4 k-mesh) to 80 s (8 atoms, 18 k-points) on 4 vCPUs, summing to 2.4 min.", "HSEsol single point (8 atoms, 128 k-points, spin-polarised): 11 min on 32 vCPUs (Intel Xeon).", "HSEsol single point, 2 runs (2 atoms, 8×8×8 k-mesh, spin-polarised): 31 to 89 s each on 16 vCPUs (Intel Xeon).", "HSEsol relaxation (8 atoms, 128 k-points, spin-polarised, 4 steps): 11 min on 32 vCPUs (Intel Xeon).", "HSEsol relaxation (2 atoms, 8×8×8 k-mesh, spin-polarised, 4 steps): 4.5 min on 16 vCPUs (AMD EPYC).", "r²SCAN single point with band energies (8 atoms, 336 k-points, bands at 180 k-points, spin-polarised): 52 s on 16 vCPUs (AMD EPYC).", "HSEsol single point with band energies, with its SCF unconverged, 2 runs (8 atoms, 72 k-points, bands at 10 k-points, spin-polarised): 81 s to 3.6 min each on 16 vCPUs.", "HSEsol single point with band energies, 2 runs (8 atoms, 72 k-points, spin-polarised): 8.3 min (bands at 7 k-points) and 9.8 min (bands at 10 k-points) on 16 vCPUs.", "Together these used 29 vCPU-hours."]}}